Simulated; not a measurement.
{"formula": "YAg2Au8", "space_group": "C2/m", "property": "relaxed structure and formation energy", "method": {"name": "r²SCAN", "program": "dft", "known_error": "On alloys and other crystals with few anions or none in our tests, it missed measured formation enthalpies by 0.05 eV per atom and volumes by 1.5% on average. Its competing phases and elements may have used any of our builds. Put on one zero, their energies agreed within 0.13 meV per atom in nine of ten, but about one magnetic run in fifty ended in another state."}, "notes": ["A learned potential took the relaxation's first steps, and DFT finished it. No distortion of lower symmetry was looked for, except any that an order of spins or orbitals brings, so the crystal may be unstable against one.", "The values with spin–orbit coupling rest on a further run, with no atom moved. All the others leave it out.", "The hull is built from a list of measured and predicted phases of these elements, in the same method. Most of those were relaxed by a learned potential and then loosely by DFT, which in a few left the potential's cell as it was.", "In our tests the cohesive energies of 22 transition metals missed by 0.4 eV per atom on average, and a compound carries its elements' errors in proportion.", "The states at the Fermi level are averaged over about 0.1 eV.", "A label such as Au1 counts that element's sites, in the structure's order.", "The formation energy is relative to hcp Y (ferromagnetic in r²SCAN, unlike the real metal; the moments lower that metal by about 40 meV per Y atom), fcc Ag and fcc Au.", "Our list of phases has no other structure of this formula, so none was compared."], "values": {"formation_energy_eV_per_atom": -0.298, "energy_above_hull_meV_per_atom": 19, "cohesive_energy_eV_per_atom": 3.68, "band_gap_eV": 0.0, "states_at_fermi_level_per_eV_per_atom": 0.27, "unenhanced_sommerfeld_coefficient_mJ_per_K2_per_mol_of_atoms": 0.63, "density_g_per_cm3": 15.53, "volume_Å3_per_atom": 18.28, "magnetic_order": "none", "formation_energy_with_spin_orbit_eV_per_atom": -0.297, "band_gap_with_spin_orbit_eV": 0.0, "states_at_fermi_level_with_spin_orbit_per_eV_per_atom": 0.28, "dimensions_of_bonding": 3, "is_polar": false, "nearest_neighbours_Å": {"Au–Au": 2.88, "Ag–Au": 2.89, "Y–Au": 2.98}, "neighbours": {"Y": "12 Au (6 at 2.98, 2 at 2.99 and 4 at 3.00 Å) [cuboctahedron]", "Ag": "10 Au at 2.89 to 2.96 Å and 2 Ag at 2.96 Å [cuboctahedron]", "Au1": "3 Ag (2 at 2.90 and 1 at 2.95 Å), 8 Au at 2.93 to 3.09 Å and 1 Y at 2.98 Å [cuboctahedron]", "Au2": "8 Au at 2.91 to 2.98 Å, 3 Ag (1 at 2.93 and 2 at 2.96 Å) and 1 Y at 2.99 Å [cuboctahedron]", "Au3": "3 Ag (1 at 2.89 and 2 at 2.93 Å), 7 Au (2 at 2.93, 3 at 2.94 and 2 at 3.04 Å) and 2 Y at 3.00 Å [cuboctahedron]", "Au4": "9 Au at 2.88 to 3.04 Å, 1 Ag at 2.92 Å and 2 Y at 2.98 Å [cuboctahedron]"}, "lowest_mixture_of_other_formulas": [{"formula": "YAu4", "space_group": "I4/m", "share_of_atoms": 0.455, "formation_energy_eV_per_atom": -0.62, "structure_is_by_analogy": true}, {"formula": "Ag2Au3", "space_group": "P4/m", "share_of_atoms": 0.303, "formation_energy_eV_per_atom": -0.071, "structure_is_from": "OQMD"}, {"formula": "AgAu3", "space_group": "Pm-3m", "share_of_atoms": 0.242, "formation_energy_eV_per_atom": -0.06, "structure_is_from": "the Materials Project"}], "energy_above_that_mixture_meV_per_atom": 19}, "structure": {"cell": {"a": 15.194, "b": 4.157, "c": 6.602, "beta": 105.35}, "sites": [["Y", "2a", 0, 0, 0], ["Ag", "4i", 0.2747, 0, 0.3649], ["Au", "4i", 0.0951, 0, 0.4574], ["Au", "4i", 0.1837, 0, 0.915], ["Au", "4i", 0.3602, 0, 0.8116], ["Au", "4i", 0.4538, 0, 0.2792]], "relaxed_in": "r²SCAN", "before_relaxation": {"source": "a calculated one from the Alexandria database", "space_group": "C2/m", "cell": {"a": 15.312, "b": 4.187, "c": 6.679, "beta": 105.27}, "sites": [["Y", "2a", 0, 0, 0], ["Ag", "4i", 0.2748, 0, 0.3654], ["Au", "4i", 0.0943, 0, 0.4578], ["Au", "4i", 0.1838, 0, 0.9149], ["Au", "4i", 0.3607, 0, 0.8123], ["Au", "4i", 0.4539, 0, 0.2784]]}}, "notes_on_the_results": {"notes": ["No lower state came from starting with parallel spins."]}, "run_times": {"relaxation_and_ground_state": ["The learned potential PET-MAD, first guess at the structure, which DFT may not use (11 atoms): 16 s on 4 vCPUs (AMD EPYC).", "r²SCAN single point, 2 runs (11 atoms): 20 s (200 k-points, light settings) and 24 s (48 k-points, spin-polarised) on 4 vCPUs (Intel Xeon).", "r²SCAN single point, 3 runs (11 atoms): from 6 s to 15 s (both of those: 200 k-points, spin-polarised, light settings) on 16 vCPUs, summing to 31 s.", "r²SCAN relaxation (11 atoms, 200 k-points, 5 steps): 12 s on 16 vCPUs (AMD EPYC).", "r²SCAN single point with band energies (11 atoms, 225 k-points, bands at 333 k-points): 13 s on 16 vCPUs (AMD EPYC).", "r²SCAN single point with density of states (11 atoms, 135 k-points, 1,080-point k-mesh for the density of states): 9 s on 16 vCPUs (AMD EPYC).", "r²SCAN+SOC single point with density of states (11 atoms, 135 k-points, 1,080-point k-mesh for the density of states): 48 s on 16 vCPUs (AMD EPYC).", "Together these used 34 vCPU-minutes."]}}